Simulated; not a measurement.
{"material": "amorphous SiO₂/largely crystalline HfO₂ with an oxide layer of 50% Sm and 50% Te", "family": "dipole layers between amorphous silica and largely crystalline hafnia", "design": {"dopant": "Sm", "codopant": "Te", "share": 50}, "added_cations_1e14_per_cm2": {"Sm": 3.63, "Te": 3.63}, "method": "Learned potentials made this structure. NEP89 quenched the two films, and PET-MAD relaxed them, and then, with every mass set to 25 u, melted the middle of the stack at 5000 K, held it at 3200 K for 4.5 ps, cooled it to 1400 K in 9 ps and then to 100 K, and relaxed it. r²SCAN in our DFT code at 500 eV (PAW, Γ point, dipole correction) then relaxed it for up to 12 steps, towards 0.12 eV/Å. Atoms tagged 0 stayed where the potentials put them, and those tagged 2 moved as one body. The undoped stacks' and crystalline oxides' values were calculated beforehand in our DFT code, with the same PAW files. A threshold shift is the vacuum step of a blank, which is the same stack with a layer of HfO₂, less this stack's. The learned potential is poor for open 4f shells, so it melted Y in place of Sm, and only the DFT relaxation tells the two apart. There Sm is trivalent, with its 4f electrons held in the core, so their levels are left out of the gap.", "check_against_measurements": "This method missed its check: for six elements, differences between mean shifts were 0.32 V off, where 0.25 was allowed and predicting no change gives 0.44. That supports a large change's direction, and not its size. The other quantities are unchecked. No measured shift was compared for Sm. No measured shift was compared for Te.", "limits": "There is no silicon channel, gate metal or fixed charge, and the layer was put at the interface by hand. The potentials have no explicit long-range electrostatics. PET-MAD's energies favour large dipoles more than r²SCAN's do, so it probably exaggerates differences between layers. The slab's free faces can set its gap. The melt's height is fixed by an assumed volume for each oxide, which the added thickness mostly repeats.", "note": "This is one small glass. Its step scatters from glass to glass by 0.6 to 1.2 V, depending on the layer, so only the mean of many is a prediction. A state's shares are as our DFT code divides it among the atoms, and another division would give other shares.", "caution": "Some of these results are doubtful; see the notes after them.", "zero_of_the_shifts": "The blank only adds HfO₂ to HfO₂, which should shift nothing, yet its vacuum step lies 0.26 ± 0.05 V from that of the stack with no layer, for an unknown cause. So the zero of these shifts is unsure by about that much, and those from the blank were mostly more negative than the measured ones.", "threshold_shift_of_all_cells_V": {"mean": -0.492, "standard_error": 0.078, "cells": 128, "mean_from_the_stack_with_no_layer": -0.228}, "r2SCAN": {"vacuum_step_hafnia_less_silica_eV": -1.56, "slab_gap_eV": 3.921, "highest_filled_state_shares": {"O": 0.81, "Si": 0.01, "Hf": 0.0, "Te": 0.17, "Sm": 0.01}, "lowest_empty_state_shares": {"O": 0.45, "Si": 0.01, "Hf": 0.03, "Te": 0.49, "Sm": 0.03}, "threshold_shift_V": -0.066, "largest_force_left_eV_per_angstrom": 0.116, "dopants": {"Sm": {"effective_coordination_number": 5.24, "oxygen_bond_angstrom": 2.309, "share_of_its_oxygens_on_Si": 0.35, "share_of_its_oxygens_on_Hf": 0.35}, "Te": {"effective_coordination_number": 3.02, "oxygen_bond_angstrom": 1.877, "share_of_its_oxygens_on_Si": 0.0, "share_of_its_oxygens_on_Hf": 0.36}}, "Si_O_Si_bridges": 43, "oxygens_on_one_Si": 10, "O_O_bonds": 0}, "structure_from_the_learned_potentials": {"cell_angstrom": [10.5, 10.5, 30.0], "elements": "O Si O O O O O O O O O O O Si Si Si O O Si Si O O O O Si Si O Si Si O Si O Si O O O O Si O Si Si O O O Si O O O O O Si O O O O O O O Si O Si O Si O O Si Si Si Si O O O O Hf O O O Hf O O O Hf O O Hf O O Hf Hf O O Hf O O O O Hf O O O O Hf Hf O Hf O Hf Hf O Hf O O O Hf O O Hf O O Hf O O O Hf Hf O Hf O O O O Hf Hf O O Hf O O O O O Hf O O Te O O O O O O O Sm Te O Te O O Te O Sm Sm O O O Sm", "tags": "1001100011101111001100100000111001101100011111010110100111100001110011001211212221112211222111111221212222212112122211212211211122122112211122211111111111111111111111", "positions_angstrom": [[3.263, 8.136, 15.027], [8.002, 7.991, 6.172], [7.133, 3.147, 7.543], [8.03, 6.482, 9.575], [1.147, 6.333, 10.577], [8.863, 3.274, 5.635], [6.727, 7.056, 5.785], [1.797, 2.548, 8.622], [9.639, 7.471, 12.09], [4.996, 5.88, 13.083], [3.333, 7.887, 10.24], [3.029, 1.208, 6.708], [7.382, 9.036, 11.893], [6.038, 9.979, 12.047], [9.831, 3.499, 11.843], [2.097, 6.462, 17.518], [7.755, 9.486, 5.51], [6.931, 1.698, 5.286], [4.975, 5.041, 11.734], [2.836, 8.959, 16.352], [6.109, 5.636, 7.918], [7.339, 0.576, 7.646], [10.342, 3.527, 10.302], [2.779, 5.827, 8.524], [5.842, 5.8, 6.331], [6.678, 1.872, 8.413], [9.803, 2.257, 8.091], [6.895, 0.259, 6.088], [4.555, 8.843, 9.565], [3.652, 6.347, 17.244], [0.464, 6.469, 12.068], [10.271, 7.116, 8.303], [10.006, 3.238, 6.772], [1.593, 7.076, 13.0], [5.523, 3.464, 11.913], [5.298, 10.439, 6.09], [5.998, 5.538, 10.591], [6.799, 2.499, 11.527], [10.113, 4.796, 7.218], [2.876, 5.554, 6.924], [8.895, 7.682, 8.961], [6.996, 2.15, 9.953], [8.206, 3.244, 11.982], [5.124, 9.887, 10.664], [8.978, 8.903, 11.602], [1.79, 0.048, 12.441], [8.03, 8.326, 7.757], [3.506, 5.238, 11.0], [1.516, 6.285, 6.339], [4.068, 9.078, 17.371], [0.454, 0.724, 11.905], [4.183, 9.732, 8.256], [6.541, 1.051, 12.248], [0.881, 2.665, 6.123], [4.234, 6.1, 6.2], [9.204, 8.862, 10.0], [0.009, 3.074, 16.959], [9.701, 10.214, 12.201], [2.694, 6.305, 10.073], [3.01, 3.944, 6.73], [10.464, 6.344, 6.879], [6.355, 4.455, 5.516], [4.367, 0.51, 7.293], [10.358, 4.931, 12.526], [0.456, 0.996, 10.276], [6.438, 6.357, 9.313], [2.219, 2.569, 7.042], [7.271, 3.165, 5.93], [0.354, 2.309, 9.341], [5.716, 7.797, 9.215], [9.401, 7.14, 5.873], [5.075, 1.674, 8.196], [4.093, 4.425, 20.837], [9.163, 10.064, 24.286], [2.116, 6.741, 19.178], [7.979, 9.448, 17.355], [5.663, 8.601, 22.893], [9.135, 5.896, 20.531], [2.163, 0.824, 22.706], [2.164, 3.349, 22.894], [7.414, 0.858, 24.662], [4.009, 8.098, 19.117], [0.362, 4.756, 20.666], [8.534, 8.767, 14.55], [7.412, 7.482, 23.182], [3.912, 6.108, 24.654], [5.686, 6.985, 19.004], [4.157, 3.145, 19.049], [2.164, 10.066, 24.287], [3.914, 8.916, 24.714], [9.161, 0.818, 22.703], [5.822, 0.652, 20.579], [5.24, 9.452, 19.832], [9.336, 7.401, 19.085], [9.144, 2.045, 19.075], [7.421, 7.182, 21.054], [7.45, 3.31, 19.163], [3.914, 0.858, 24.657], [2.164, 8.599, 22.895], [5.807, 1.841, 19.014], [5.664, 6.075, 22.701], [2.312, 5.402, 20.742], [3.913, 2.233, 23.187], [9.163, 3.344, 22.898], [5.663, 4.818, 24.283], [7.41, 3.668, 24.712], [3.912, 7.484, 23.184], [0.249, 3.428, 18.939], [7.412, 8.916, 24.709], [0.921, 1.301, 16.567], [3.792, 1.612, 20.664], [0.414, 3.665, 24.712], [7.396, 2.072, 21.06], [5.664, 10.067, 24.286], [9.165, 8.595, 22.894], [0.41, 6.106, 24.662], [9.129, 0.867, 20.64], [2.251, 3.89, 19.269], [9.167, 6.068, 22.702], [1.934, 0.705, 20.388], [2.158, 6.072, 22.704], [3.914, 3.668, 24.712], [9.782, 0.435, 15.866], [0.602, 8.278, 19.449], [0.413, 7.479, 23.188], [7.62, 10.105, 20.431], [5.718, 5.741, 20.586], [0.041, 10.028, 20.165], [0.414, 8.915, 24.714], [7.413, 6.109, 24.654], [1.658, 2.475, 15.096], [2.163, 4.816, 24.286], [7.412, 2.231, 23.188], [0.426, 7.292, 21.113], [3.903, 7.032, 21.021], [0.414, 2.23, 23.186], [5.663, 3.35, 22.892], [2.436, 9.342, 19.82], [5.689, 4.392, 18.897], [0.448, 2.002, 21.042], [5.666, 0.824, 22.705], [9.163, 4.816, 24.286], [0.411, 0.856, 24.658], [9.06, 4.61, 18.881], [8.064, 10.193, 15.688], [7.458, 2.954, 17.111], [8.454, 4.422, 14.887], [2.872, 4.765, 15.008], [3.62, 2.804, 17.082], [5.532, 4.196, 15.437], [2.198, 10.372, 15.993], [7.446, 4.673, 20.759], [0.351, 4.572, 15.363], [8.175, 6.757, 14.47], [0.996, 5.386, 17.245], [7.124, 3.17, 15.321], [1.623, 8.057, 17.197], [5.06, 9.451, 13.181], [3.537, 3.02, 15.201], [6.799, 6.866, 15.741], [2.952, 8.813, 12.933], [7.319, 8.399, 19.138], [1.432, 1.418, 18.571], [0.06, 2.212, 12.556], [9.82, 6.531, 15.296], [4.683, 6.321, 15.22]]}, "structure_after_r2SCAN": {"cell_angstrom": [10.5, 10.5, 30.0], "elements": "O Si O O O O O O O O O O O Si Si Si O O Si Si O O O O Si Si O Si Si O Si O Si O O O O Si O Si Si O O O Si O O O O O Si O O O O O O O Si O Si O Si O O Si Si Si Si O O O O Hf O O O Hf O O O Hf O O Hf O O Hf Hf O O Hf O O O O Hf O O O O Hf Hf O Hf O Hf Hf O Hf O O O Hf O O Hf O O Hf O O O Hf Hf O Hf O O O O Hf Hf O O Hf O O O O O Hf O O Te O O O O O O O Sm Te O Te O O Te O Sm Sm O O O Sm", "tags": "1001100011101111001100100000111001101100011111010110100111100001110011001211212221112211222111111221212222212112122211212211211122122112211122211111111111111111111111", "positions_angstrom": [[3.313, 7.757, 15.044], [8.002, 7.991, 6.172], [7.133, 3.147, 7.543], [8.023, 6.491, 9.58], [1.129, 6.296, 10.571], [8.863, 3.274, 5.635], [6.727, 7.056, 5.785], [1.797, 2.548, 8.622], [9.605, 7.422, 12.065], [5.054, 5.757, 13.07], [3.305, 7.868, 10.219], [3.029, 1.208, 6.708], [7.359, 9.002, 11.878], [6.03, 9.95, 12.073], [9.78, 3.477, 11.821], [2.038, 6.006, 17.534], [7.755, 9.486, 5.51], [6.931, 1.698, 5.286], [4.97, 4.977, 11.693], [2.847, 8.518, 16.381], [6.109, 5.636, 7.918], [7.339, 0.576, 7.646], [10.32, 3.51, 10.297], [2.779, 5.827, 8.524], [5.842, 5.8, 6.331], [6.678, 1.872, 8.413], [9.803, 2.257, 8.091], [6.895, 0.259, 6.088], [4.532, 8.829, 9.571], [3.582, 5.864, 17.255], [0.43, 6.426, 12.054], [10.271, 7.116, 8.303], [10.006, 3.238, 6.772], [1.547, 6.996, 13.014], [5.474, 3.389, 11.83], [5.298, 10.439, 6.09], [5.989, 5.493, 10.56], [6.778, 2.459, 11.5], [10.113, 4.796, 7.218], [2.876, 5.554, 6.924], [8.895, 7.682, 8.961], [7.029, 2.101, 9.943], [8.161, 3.234, 11.963], [5.064, 9.834, 10.725], [8.957, 8.867, 11.607], [1.751, 0.066, 12.463], [8.03, 8.326, 7.757], [3.494, 5.228, 10.997], [1.516, 6.285, 6.339], [4.067, 8.622, 17.418], [0.409, 0.714, 11.92], [4.183, 9.732, 8.256], [6.547, 1.019, 12.232], [0.881, 2.665, 6.123], [4.234, 6.1, 6.2], [9.206, 8.858, 10.005], [-0.019, 2.616, 16.87], [9.665, 10.187, 12.216], [2.677, 6.291, 10.072], [3.01, 3.944, 6.73], [10.464, 6.344, 6.879], [6.355, 4.455, 5.516], [4.367, 0.51, 7.293], [10.306, 4.897, 12.506], [0.425, 0.997, 10.291], [6.433, 6.356, 9.313], [2.219, 2.569, 7.042], [7.271, 3.165, 5.93], [0.35, 2.3, 9.34], [5.705, 7.794, 9.226], [9.401, 7.14, 5.873], [5.075, 1.674, 8.196], [4.052, 3.922, 20.81], [9.11, 9.532, 24.269], [2.041, 6.265, 19.187], [8.087, 9.201, 17.268], [5.61, 8.068, 22.876], [9.078, 5.418, 20.5], [2.11, 0.291, 22.689], [2.111, 2.817, 22.877], [7.361, 0.325, 24.645], [3.937, 7.624, 19.166], [0.307, 4.272, 20.62], [8.512, 8.448, 14.479], [7.359, 6.95, 23.165], [3.859, 5.576, 24.637], [5.583, 6.472, 18.981], [4.117, 2.658, 19.028], [2.111, 9.534, 24.27], [3.862, 8.384, 24.697], [9.108, 0.286, 22.686], [5.787, 0.162, 20.551], [5.173, 8.945, 19.89], [9.316, 6.904, 19.038], [9.138, 1.617, 19.068], [7.37, 6.682, 21.009], [7.411, 2.83, 19.128], [3.861, 0.326, 24.64], [2.111, 8.066, 22.878], [5.764, 1.353, 18.985], [5.611, 5.542, 22.684], [2.265, 4.892, 20.72], [3.86, 1.701, 23.17], [9.11, 2.812, 22.881], [5.61, 4.285, 24.266], [7.357, 3.136, 24.695], [3.859, 6.952, 23.167], [0.2, 3.019, 18.843], [7.359, 8.384, 24.692], [0.976, 0.896, 16.512], [3.744, 1.134, 20.651], [0.362, 3.133, 24.695], [7.35, 1.576, 21.045], [5.611, 9.535, 24.269], [9.112, 8.063, 22.877], [0.358, 5.574, 24.645], [9.083, 0.403, 20.612], [2.213, 3.43, 19.221], [9.114, 5.535, 22.684], [1.879, 0.24, 20.361], [2.105, 5.54, 22.687], [3.861, 3.135, 24.695], [9.891, 0.039, 15.689], [0.542, 7.81, 19.456], [0.36, 6.946, 23.171], [7.58, 9.659, 20.27], [5.681, 5.25, 20.561], [-0.009, 9.567, 20.129], [0.361, 8.383, 24.697], [7.36, 5.577, 24.637], [1.742, 2.038, 15.054], [2.11, 4.284, 24.268], [7.359, 1.698, 23.171], [0.354, 6.808, 21.101], [3.839, 6.52, 21.018], [0.361, 1.698, 23.169], [5.61, 2.818, 22.875], [2.372, 8.866, 19.827], [5.648, 3.902, 18.873], [0.407, 1.496, 21.05], [5.613, 0.292, 22.688], [9.11, 4.283, 24.269], [0.358, 0.323, 24.641], [8.994, 4.17, 18.825], [8.137, 9.908, 15.596], [7.455, 2.487, 17.066], [8.463, 4.068, 14.871], [2.943, 4.333, 14.94], [3.627, 2.365, 17.024], [5.615, 3.769, 15.385], [2.235, 9.93, 15.965], [7.408, 4.167, 20.734], [0.374, 4.178, 15.244], [8.23, 6.471, 14.527], [0.935, 4.93, 17.254], [7.198, 2.766, 15.275], [1.618, 7.615, 17.196], [5.11, 9.475, 13.276], [3.594, 2.598, 15.146], [6.943, 6.578, 15.886], [2.943, 8.781, 13.023], [7.27, 7.912, 18.917], [1.414, 0.97, 18.529], [-0.0, 2.205, 12.577], [9.868, 6.241, 15.326], [4.774, 5.971, 15.282]]}, "notes_on_the_results": {"known_limit": "Where our DFT code holds a lanthanide's 4f shell in the core, it uses pslibrary's PAW files with an added f projector. That projector was set by agreement with VASP, so a repeat in VASP isn't wholly independent. "}, "run_times": ["melt and quench of 2 cells with the learned potential PET-MAD, 64 runs (166 atoms): 2,149 to 7,914 s each on 4 vCPUs (AMD EPYC, Intel Xeon).", "r²SCAN relaxation in our DFT code, 128 runs (166 atoms): 129 to 959 s each on 16 vCPUs (AMD EPYC, Intel Xeon).", "HSE06 single point in our DFT code, 4 runs (166 atoms): 522 to 1,186 s each on 16 vCPUs (AMD EPYC, Intel Xeon)."]}